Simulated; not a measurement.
{"material": "amorphous SiO₂/largely crystalline HfO₂ with an oxide layer of 50% Al and 50% P", "family": "dipole layers between amorphous silica and largely crystalline hafnia", "design": {"dopant": "P", "codopant": "Al", "share": 50}, "added_cations_1e14_per_cm2": {"Al": 3.63, "P": 3.63}, "method": "Learned potentials made this structure. NEP89 quenched the two films, and PET-MAD relaxed them, and then, with every mass set to 25 u, melted the middle of the stack at 5000 K, held it at 3200 K for 4.5 ps, cooled it to 1400 K in 9 ps and then to 100 K, and relaxed it. r²SCAN at 500 eV (PAW, Γ point, dipole correction) then relaxed it for up to 12 steps, towards 0.12 eV/Å. Atoms tagged 0 stayed where the potentials put them, and those tagged 2 moved as one body. The undoped stacks' and crystalline oxides' values were calculated beforehand in the DFT code, with the same PAW files. A threshold shift is the vacuum step of a blank, which is the same stack with a layer of HfO₂, less this stack's. In trials with P alone, no chain of bonds joined the silica to the hafnia in 3 of 16 cells. The shift of such a cell is that of two separate faces with the oxide between them, and not of a bonded gate stack.", "check_against_measurements": "This method missed its check: for six elements, differences between mean shifts were 0.32 V off, where 0.25 was allowed and predicting no change gives 0.44. That supports a large change's direction, and not its size. The other quantities are unchecked. Measured with Al alone, in other stacks: +40 mV for each 10¹⁴/cm² (Suarez-Segovia et al., IEEE Electron Device Letters), and +0.12 V for 0.56 nm of its oxide (Zheng et al., IEEE Transactions on Electron Devices, 2022). No measured shift was compared for P.", "limits": "There is no silicon channel, gate metal or fixed charge, and the layer was put at the interface by hand. The potentials have no explicit long-range electrostatics. PET-MAD's energies favour large dipoles more than r²SCAN's do, so it probably exaggerates differences between layers. The slab's free faces can set its gap. The melt's height is fixed by an assumed volume for each oxide, which the added thickness mostly repeats.", "note": "This is one small glass. Its step scatters from glass to glass by 0.6 to 1.2 V, depending on the layer, so only the mean of many is a prediction. A state's shares are as the DFT code divides it among the atoms, and another division would give other shares.", "zero_of_the_shifts": "The blank only adds HfO₂ to HfO₂, which should shift nothing, yet its vacuum step lies 0.26 ± 0.05 V from that of the stack with no layer, for an unknown cause. So the zero of these shifts is unsure by about that much, and those from the blank were mostly more negative than the measured ones. This layer's mean shift is negative from the blank and positive from the stack with no layer, so the calculation doesn't show which way it moves a threshold.", "threshold_shift_of_all_cells_V": {"mean": -0.025, "standard_error": 0.11, "cells": 124, "mean_from_the_stack_with_no_layer": 0.246}, "r2SCAN": {"vacuum_step_hafnia_less_silica_eV": -2.187, "slab_gap_eV": 3.701, "highest_filled_state_shares": {"Si": 0.01, "O": 0.95, "Hf": 0.02, "Al": 0.01, "P": 0.01}, "lowest_empty_state_shares": {"Si": 0.0, "O": 0.41, "Hf": 0.58, "Al": 0.0, "P": 0.0}, "threshold_shift_V": 0.714, "largest_force_left_eV_per_angstrom": 0.112, "dopants": {"Al": {"effective_coordination_number": 4.06, "oxygen_bond_angstrom": 1.779, "share_of_its_oxygens_on_Si": 0.07, "share_of_its_oxygens_on_Hf": 0.53}, "P": {"effective_coordination_number": 3.96, "oxygen_bond_angstrom": 1.543, "share_of_its_oxygens_on_Si": 0.06, "share_of_its_oxygens_on_Hf": 0.56}}, "Si_O_Si_bridges": 47, "oxygens_on_one_Si": 2, "O_O_bonds": 0}, "structure_from_the_learned_potentials": {"cell_angstrom": [10.5, 10.5, 30.0], "elements": "Si Si O O O O O Si O O Si O O O Si O O O Si O O Si Si O O O O Si O O O O Si O Si O Si O Si O O O O O Si O Si Si Si O O Si Si O O O O O O Si O O O O O Si O Si Si O Si O O O O Hf O Hf Hf Hf O O O O O O Hf Hf Hf O O O Hf Hf Hf O O O O O Hf O O O O Hf Hf O O Hf O Hf O O O Hf Hf O O O Hf Hf O O Hf O Hf Hf O Hf O Hf O O O O O O O O O O O O O O O Al O P P O Al O P O O O O O O O P Al O Al O O", "tags": "000111010100000011001001000110110001111011011111100000000101101100010110222122122112112112122112112122221111222212121212121111222122111111112222111111111111111111111111", "positions_angstrom": [[7.484, 8.54, 6.46], [7.099, 0.85, 6.449], [1.597, 6.34, 6.118], [5.388, 0.676, 12.184], [5.309, 4.609, 12.328], [8.091, 0.235, 11.872], [4.735, 9.194, 9.127], [1.822, 9.288, 11.876], [6.748, 2.186, 5.582], [9.941, 1.906, 11.492], [2.865, 2.581, 6.585], [6.34, 3.605, 7.693], [8.898, 7.745, 6.507], [1.711, 3.65, 6.148], [1.023, 4.974, 6.759], [5.766, 0.5, 7.348], [2.644, 5.232, 12.564], [7.873, 5.188, 12.186], [5.43, 6.338, 6.224], [4.28, 2.982, 5.945], [6.96, 2.651, 11.414], [6.027, 9.98, 8.599], [9.657, 0.68, 8.279], [7.917, 6.145, 16.889], [5.428, 6.012, 7.839], [2.886, 7.628, 8.075], [1.308, 4.886, 8.361], [3.776, 4.155, 12.042], [1.268, 6.359, 10.649], [9.919, 5.189, 6.568], [6.566, 0.41, 9.824], [10.486, 5.921, 12.901], [6.574, 5.019, 8.476], [10.076, 2.051, 9.073], [5.82, 3.424, 6.152], [1.568, 2.909, 10.436], [6.74, 1.011, 11.335], [3.532, 2.631, 12.634], [1.439, 6.319, 12.266], [6.456, 7.503, 5.794], [3.634, 1.342, 10.394], [10.011, 4.488, 10.157], [7.07, 8.876, 8.008], [1.802, 7.861, 12.698], [6.689, 4.276, 11.535], [6.521, 4.838, 10.037], [9.03, 5.309, 13.33], [3.829, 1.133, 12.008], [9.594, 0.306, 11.217], [3.097, 2.569, 8.184], [2.08, 8.963, 5.988], [1.762, 10.338, 6.819], [2.645, 7.499, 6.47], [8.332, 1.097, 7.468], [2.472, 10.2, 8.263], [7.482, 9.965, 5.648], [10.321, 6.966, 8.518], [2.443, 8.875, 10.435], [4.007, 6.961, 5.781], [0.439, 5.702, 9.464], [2.8, 10.457, 12.5], [2.395, 1.121, 6.064], [9.489, 10.277, 9.637], [3.78, 4.001, 10.397], [0.201, 0.15, 7.148], [9.241, 6.435, 7.397], [7.943, 5.784, 8.088], [10.479, 2.914, 10.33], [3.154, 8.936, 8.996], [0.285, 9.88, 11.845], [3.017, 2.711, 9.772], [5.884, 4.93, 5.496], [5.647, 4.15, 22.488], [5.65, 7.651, 22.481], [8.175, 0.657, 22.682], [0.098, 7.832, 20.369], [8.172, 7.655, 22.679], [4.391, 0.651, 24.065], [6.138, 0.6, 20.182], [9.64, 4.153, 24.077], [2.921, 7.648, 22.672], [6.172, 7.489, 18.469], [4.51, 9.748, 20.058], [0.4, 0.664, 22.484], [9.958, 0.305, 17.203], [1.423, 5.941, 20.745], [4.392, 4.149, 24.07], [6.302, 4.602, 16.575], [2.886, 9.359, 18.947], [5.681, 2.403, 24.445], [6.764, 4.455, 18.649], [0.396, 4.151, 22.494], [9.641, 7.654, 24.066], [8.017, 6.03, 19.055], [10.476, 4.313, 20.366], [3.241, 2.397, 24.5], [1.574, 0.604, 19.035], [9.68, 2.505, 20.196], [0.432, 9.406, 24.428], [6.949, 2.383, 20.882], [1.809, 9.402, 22.961], [0.399, 7.65, 22.483], [2.925, 0.654, 22.674], [3.242, 9.399, 24.486], [9.847, 5.146, 18.472], [0.202, 0.849, 20.437], [5.718, 3.91, 20.303], [4.77, 2.046, 19.769], [8.491, 5.909, 24.498], [9.644, 0.655, 24.068], [5.652, 0.661, 22.486], [1.805, 2.401, 22.974], [7.151, 0.133, 18.546], [5.68, 9.402, 24.432], [1.569, 9.258, 20.804], [7.057, 5.903, 22.97], [2.889, 2.23, 19.176], [8.172, 4.154, 22.691], [0.058, 2.717, 16.727], [3.242, 5.904, 24.496], [5.47, 7.871, 20.439], [7.059, 9.406, 22.969], [1.768, 2.268, 20.923], [9.247, 7.647, 18.592], [8.635, 9.557, 17.978], [4.411, 5.812, 17.831], [4.39, 7.648, 24.06], [1.804, 5.898, 22.973], [8.494, 9.404, 24.497], [2.716, 5.77, 19.079], [0.431, 5.906, 24.444], [7.057, 2.405, 22.976], [3.815, 4.312, 19.893], [1.477, 3.87, 19.035], [6.884, 9.286, 20.885], [3.55, 0.418, 17.792], [6.552, 5.982, 20.711], [1.292, 7.64, 18.662], [9.616, 9.694, 19.877], [3.634, 7.388, 19.887], [8.493, 2.404, 24.504], [5.68, 5.902, 24.437], [0.433, 2.401, 24.447], [2.921, 4.15, 22.688], [5.684, 2.552, 16.869], [9.279, 6.04, 20.694], [10.137, 6.96, 16.044], [3.054, 1.269, 16.348], [8.356, 6.467, 14.42], [5.486, 2.37, 15.342], [0.013, 1.29, 16.136], [5.236, 3.859, 14.948], [8.347, 2.676, 14.801], [1.65, 5.548, 17.196], [8.614, 7.053, 15.841], [1.422, 0.832, 15.741], [9.231, 3.824, 13.835], [2.725, 2.827, 17.161], [4.283, 1.431, 15.099], [5.65, 6.766, 16.037], [9.504, 1.328, 15.001], [6.734, 1.861, 14.579], [5.019, 7.165, 17.341], [0.221, 6.548, 17.63], [4.002, 8.295, 17.396], [1.268, 3.834, 17.268], [7.896, 3.767, 16.053], [8.195, 8.5, 16.146]]}, "structure_after_r2SCAN": {"cell_angstrom": [10.5, 10.5, 30.0], "elements": "Si Si O O O O O Si O O Si O O O Si O O O Si O O Si Si O O O O Si O O O O Si O Si O Si O Si O O O O O Si O Si Si Si O O Si Si O O O O O O Si O O O O O Si O Si Si O Si O O O O Hf O Hf Hf Hf O O O O O O Hf Hf Hf O O O Hf Hf Hf O O O O O Hf O O O O Hf Hf O O Hf O Hf O O O Hf Hf O O O Hf Hf O O Hf O Hf Hf O Hf O Hf O O O O O O O O O O O O O O O Al O P P O Al O P O O O O O O O P Al O Al O O", "tags": "000111010100000011001001000110110001111011011111100000000101101100010110222122122112112112122112112122221111222212121212121111222122111111112222111111111111111111111111", "positions_angstrom": [[7.484, 8.54, 6.46], [7.099, 0.85, 6.449], [1.597, 6.34, 6.118], [5.462, 0.612, 12.168], [5.448, 4.49, 12.369], [8.171, 0.159, 11.849], [4.735, 9.194, 9.127], [1.882, 9.21, 11.892], [6.748, 2.186, 5.582], [10.056, 1.819, 11.475], [2.865, 2.581, 6.585], [6.34, 3.605, 7.693], [8.898, 7.745, 6.507], [1.711, 3.65, 6.148], [1.023, 4.974, 6.759], [5.766, 0.5, 7.348], [2.822, 5.178, 12.517], [8.052, 4.938, 12.292], [5.43, 6.338, 6.224], [4.28, 2.982, 5.945], [7.055, 2.561, 11.373], [6.027, 9.98, 8.599], [9.657, 0.68, 8.279], [8.641, 5.442, 17.064], [5.428, 6.012, 7.839], [2.886, 7.628, 8.075], [1.308, 4.886, 8.361], [3.921, 4.055, 12.037], [1.344, 6.314, 10.624], [9.919, 5.189, 6.568], [6.615, 0.376, 9.812], [10.691, 5.653, 12.863], [6.574, 5.019, 8.476], [10.076, 2.051, 9.073], [5.82, 3.424, 6.152], [1.626, 2.921, 10.427], [6.82, 0.935, 11.323], [3.633, 2.543, 12.658], [1.579, 6.215, 12.226], [6.456, 7.503, 5.794], [3.64, 1.263, 10.397], [10.049, 4.46, 10.177], [7.07, 8.876, 8.008], [1.865, 7.767, 12.698], [6.817, 4.176, 11.539], [6.628, 4.811, 10.058], [9.316, 4.91, 13.322], [3.897, 1.046, 12.0], [9.674, 0.235, 11.194], [3.097, 2.569, 8.184], [2.08, 8.963, 5.988], [1.762, 10.338, 6.819], [2.645, 7.499, 6.47], [8.332, 1.097, 7.468], [2.472, 10.2, 8.263], [7.482, 9.965, 5.648], [10.321, 6.966, 8.518], [2.477, 8.831, 10.441], [4.007, 6.961, 5.781], [0.446, 5.692, 9.464], [2.881, 10.366, 12.52], [2.395, 1.121, 6.064], [9.544, 10.24, 9.615], [3.92, 3.885, 10.402], [0.201, 0.15, 7.148], [9.241, 6.435, 7.397], [7.943, 5.784, 8.088], [10.535, 2.883, 10.33], [3.154, 8.936, 8.996], [0.35, 9.798, 11.837], [3.068, 2.653, 9.773], [5.884, 4.93, 5.496], [6.435, 3.393, 22.607], [6.438, 6.894, 22.6], [8.963, -0.1, 22.801], [0.871, 7.107, 20.476], [8.96, 6.898, 22.798], [5.179, -0.106, 24.184], [6.895, -0.139, 20.31], [10.428, 3.396, 24.196], [3.709, 6.89, 22.791], [6.895, 6.757, 18.603], [5.277, 9.01, 20.139], [1.188, -0.094, 22.602], [10.604, -0.323, 17.148], [2.212, 5.197, 20.864], [5.18, 3.392, 24.189], [7.067, 3.895, 16.674], [3.66, 8.631, 19.025], [6.469, 1.646, 24.564], [7.532, 3.712, 18.764], [1.184, 3.394, 22.613], [10.429, 6.897, 24.185], [8.79, 5.298, 19.19], [11.264, 3.594, 20.489], [4.029, 1.64, 24.618], [2.356, -0.131, 19.137], [10.483, 1.778, 20.342], [1.22, 8.648, 24.547], [7.711, 1.635, 21.006], [2.597, 8.644, 23.08], [1.187, 6.892, 22.602], [3.713, -0.103, 22.793], [4.03, 8.642, 24.605], [10.63, 4.444, 18.598], [1.013, 0.13, 20.565], [6.491, 3.166, 20.41], [5.553, 1.312, 19.844], [9.279, 5.152, 24.617], [10.432, -0.102, 24.187], [6.44, -0.096, 22.605], [2.593, 1.644, 23.092], [7.919, -0.572, 18.683], [6.468, 8.645, 24.551], [2.346, 8.516, 20.923], [7.845, 5.146, 23.089], [3.668, 1.505, 19.254], [8.96, 3.397, 22.81], [0.787, 2.077, 16.823], [4.03, 5.147, 24.615], [6.224, 7.129, 20.562], [7.847, 8.648, 23.088], [2.588, 1.521, 21.036], [9.978, 6.947, 18.747], [9.418, 8.902, 18.104], [5.176, 5.066, 17.929], [5.178, 6.891, 24.179], [2.592, 5.141, 23.092], [9.282, 8.647, 24.616], [3.488, 5.039, 19.177], [1.219, 5.148, 24.563], [7.845, 1.648, 23.094], [4.592, 3.578, 19.994], [2.251, 3.134, 19.144], [7.648, 8.536, 21.005], [4.281, -0.322, 17.814], [7.329, 5.237, 20.84], [2.032, 6.922, 18.763], [10.422, 9.005, 19.969], [4.392, 6.648, 20.008], [9.281, 1.646, 24.623], [6.468, 5.145, 24.556], [1.221, 1.644, 24.566], [3.709, 3.393, 22.807], [6.391, 1.868, 16.904], [10.056, 5.292, 20.838], [10.796, 6.252, 16.146], [3.77, 0.58, 16.399], [8.826, 5.914, 14.616], [6.186, 1.735, 15.371], [0.71, 0.698, 16.141], [6.003, 3.236, 15.0], [9.0, 2.114, 14.734], [2.399, 4.842, 17.307], [9.268, 6.395, 16.013], [2.12, 0.213, 15.773], [9.576, 3.396, 13.708], [3.468, 2.115, 17.258], [4.95, 0.848, 15.119], [6.401, 6.073, 16.152], [10.27, 0.854, 14.952], [7.421, 1.214, 14.601], [5.769, 6.432, 17.46], [0.962, 5.833, 17.712], [4.728, 7.537, 17.514], [2.028, 3.134, 17.377], [8.656, 3.074, 16.125], [8.885, 7.834, 16.365]]}, "run_times": ["melt and quench of 2 cells with the learned potential PET-MAD, 64 runs (168 atoms): 2,604 to 7,128 s each on 4 vCPUs (AMD EPYC, Intel Xeon).", "r²SCAN relaxation, 127 runs (168 atoms): 114 to 1,436 s each on 16 vCPUs (AMD EPYC, Intel Xeon).", "HSE06 single point, 4 runs (168 atoms): 409 to 771 s each on 16 vCPUs (AMD EPYC, Intel Xeon)."]}